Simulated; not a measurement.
{"title": "A matched pair for the selective deposition of B-doped Si or SiGe: BCl₃, with no inhibitor, on bare Si and on Si₃N₄", "precursor": "BCl₃ [boron trichloride]", "series": ["Selective deposition: each precursor, with no inhibitor, on two surfaces. The first is bare Si(100), with buckled dimers (p(2×2)), and the second is amorphous Si₃N₄ with 4.3 NH₂ and 4.3 NH per nm²", "Selective deposition: BCl₃ [boron trichloride], with no inhibitor, on two surfaces. The first is bare Si(100), with buckled dimers (p(2×2)), and the second is each member in turn"], "method": "Plane-wave PAW DFT, on periodic slabs. Learned potentials quenched any glass and proposed the poses and paths, and r²SCAN+rVV10 refined the lowest, so it gives the structures, bond lengths and charges. The other functionals' energies are single points on those structures, with hybrids only where the slab has a gap. A lower pose or path may exist, and only a few sorts of first reaction were searched.", "known_errors": "Such calculations failed our test of whether they predict a measured selectivity. A kinetic rule, which we fixed beforehand, turned their energies into a call of growth on one surface, on the other, or with no selectivity. It was right for 22 of 50 published cases (44%), where always saying “no selectivity” is right for 25. Of the 25 selective cases it got 6 and had 3 backwards, and it called 9 of the other 25 selective. Where all the functionals agreed it was right for 19 of 38. On 24 further cases it got 11, as does that same guess. This tests the slabs, the energies and that rule together, and says nothing of any one energy's accuracy. The simpler comparisons of rates that are given here weren't tested themselves, and neither they nor the methods' agreement should be read as a forecast of whether or where a film grows. Each surface is one small, ideal patch, which is taken to stay as it is. A rate is that of the most reactive site that was found, however scarce, so a face with few such sites can seem as reactive as one with many. Steps, grain boundaries, dirt, later reactions, the precursor's decomposition in the gas and the growth of nuclei are left out, so a ratio of first steps' rates isn't a film's selectivity. This method's transition states missed our check against measurements: r²SCAN+rVV10 put 18 of 19, mostly of small molecules on silicon and metals, lower against the gas than experiments do, and was off by 0.38 eV on average (76% of their mean size, or 3.7 decades in a rate at 250 °C), and rev-vdW-DF2 by 0.30 eV (59%). A second check judged r²SCAN+rVV10's mean errors by pass marks that we fixed beforehand. Its measurements are mostly of small molecules, and its desorptions mostly of weakly bound ones, near 200 K. The 55 free-energy barriers to desorption from metals were 22% off, mostly too high, which passes, but is no better than guessing one value for all (rev-vdW-DF2 was 30% off, mostly too low, and misses). Without Au and Ag r²SCAN+rVV10's error is 32%, which would miss. The 31 on bare oxides and graphite were 18% off, which passes (rev-vdW-DF2 was 29% off, and misses). The 20 prefactors of desorption were 1.5 decades off, mostly too high, which only just passes, but is no better than guessing one value for all. The 16 free-energy barriers to a first reaction on metals were 26% off, mostly too low, which misses (rev-vdW-DF2 was 26% off, mostly too low, and misses). The 14 free-energy barriers to a layer's decomposition on metals were 51% off, mostly too high, which misses, and is no better than guessing one value for all (rev-vdW-DF2 was 50% off, and misses). The worst was four times too high, in a perfect layer that left its fragments no free site, and 3 more layers gave no value. The 10 chances that a precursor reacts at a collision were 4.2 decades off, too high in 8, which misses, and is no better than guessing one value for all (rev-vdW-DF2 was 4.0 decades off, too high in 8, and misses). About half of those references are our estimates from the dose that saturates a face, whereas the calculation is for its best site. The 12 chances that H₂ or CH₄ reacts at a collision with a metal were 1.6 decades off, too high in 12, which passes (rev-vdW-DF2 was 1.0 decades off, too high in 10, and passes). The 43 full layers' densities were 27% off, which misses. On metals the outcome was right for 42 of 43 molecules that react on heating, and 18 of 27 that leave whole, which misses. Another 5 of its slowest cases hadn't ended. No rate was checked for a precursor of Mo, Ru or Hf, on a native oxide, or for any precursor on a layer. The Si₃N₄ slab isn't in its lowest form. The values here count from the slab as it was prepared, unless they say otherwise.", "definitions": "Energies are electronic ones, in eV, with no zero-point term. A binding energy, a top and a reaction energy count from the surface and the molecule apart, and are negative where they lie lower. A reaction's top is its highest saddle, or what stands in for one, and its products may lie higher still. Its barrier is that top above the whole molecule's bound state, as it's given. No barrier was searched between that state and the gas or a path's start, so the desorption barrier is taken as the binding's size. A reaction's values are those of the site where its path was followed, and its product may lie lower at another. A table of the fastest reaction's rates takes each method's own fastest at each temperature. A star marks what is bound to the surface, and ·H a molecule or ligand that has taken up a hydrogen.", "rates": {"about": "Rates are by transition-state theory, from each named method's energies on r²SCAN+rVV10's structures, with a value for each temperature. The spread is the range of the methods' logarithms. rev-vdW-DF2 and optB88-vdW are close kin, so their agreement shows little. Gases are ideal, with their translation, rigid rotation, symmetry number and spin. Calculated vibrations are r²SCAN+rVV10's harmonic ones, of the whole molecule and of the surface's light atoms that it engages. A small imaginary one counts as real, and any under 50 cm⁻¹ is raised to that. Every site is taken to cover 0.2 nm², to match the calculated one, to ignore its neighbours and to trap each molecule that strikes it while it's empty. Desorption follows from that by detailed balance. “At once” marks a constant over kT/h, about 10¹³ s⁻¹, where this theory fails and no spread is given. A reaction's rate is how fast an unreacted site is converted for good, if that were its only reaction. A product can fall back until its by-product leaves, or until a further step uses it up, which is assumed to take a second. Only the time that a site spends unreacted is counted, so a rate can exceed that step's. A reaction with no barrier, whose product lies below the bound molecule, is taken straight from the gas, with no wait as that molecule, so its rate is an upper limit. The rate includes the wait for a molecule, so it can't exceed the collisions, and methods that all reach that limit may still differ on the barrier. Tunnelling, other conformers and a weakly bound molecule's free gliding are left out, so the spread isn't the whole error. These are single steps on an ideal face, and not rates of growth.", "celsius": [400, 500, 600], "pressures_Pa": {"precursor": 10}}, "surfaces": {"bare Si": {"is": "bare Si(100), with buckled dimers (p(2×2))", "note": "The p(2×2) buckling stands in for the real face's closely related c(4×2).", "slab's_band_edges_from_the_vacuum_eV": {"r²SCAN+rVV10": {"highest_filled": -5.35, "lowest_empty": -4.9}, "HSE06-D3(BJ)": {"highest_filled": -5.51, "lowest_empty": -4.7}}}, "Si₃N₄": {"is": "amorphous Si₃N₄ with 4.3 NH₂ and 4.3 NH per nm²", "note": "This is one patch of 1.2 nm² of one glass, whose sites differ from each other and from other patches'. Its top has tetrahedra that share an edge, which may be unusually reactive.", "slab's_band_edges_from_the_vacuum_eV": {"r²SCAN+rVV10": {"highest_filled": -4.53, "lowest_empty": -0.76}, "HSE06-D3(BJ)": {"highest_filled": -5.15, "lowest_empty": -0.75}}}}, "precursor_on_the_clean_surfaces": {"bare Si": {"cell": "1.18 nm², 72 atoms before the gas, 2×2 k-points and 510 eV", "whole_molecule": {"held_by": "1 bond between its B and the face's Si", "shortest_distances_Å": {"its B to the face's Si": 2.09}, "its_most_stretched_bond": "B–Cl, by 8%", "binding_energy_eV": {"r²SCAN+rVV10": -1.0, "rev-vdW-DF2": -0.99, "optB88-vdW": -1.11, "HSE06-D3(BJ)": -1.16, "spread": "0.17 eV (17%)"}, "vibrations": "calculated", "desorption": {"log10_prefactor_per_second_at_500_C": 15.9, "log10_rate_constant_per_second": {"r²SCAN+rVV10": [9.6, 10.4, 11.0], "rev-vdW-DF2": [9.6, 10.4, 11.1], "optB88-vdW": [8.8, 9.7, 10.4], "HSE06-D3(BJ)": [8.4, 9.3, 10.1], "spread": [1.2, 1.1, 1.0]}}}, "fastest_reaction_by_r²SCAN+rVV10_at_500_C": {"equation": "BCl₃ → BCl₂* + Cl*", "doubts": ["Some of these results are doubtful; see the notes after them."], "sort": "scission of its B–Cl bond", "reaction_energy_eV": {"r²SCAN+rVV10": -2.37, "rev-vdW-DF2": -2.16, "optB88-vdW": -2.31, "HSE06-D3(BJ)": -2.45, "spread": "0.29 eV (12%)"}, "vibrations": "calculated", "notes_on_the_results": {"doubts": ["No barrier was found on the path to its product. By r²SCAN+rVV10 at 500 °C its product mostly falls back, so its rate rests on the assumed further step, and would be higher if that is quicker."]}}, "log10_rate_of_the_fastest_reaction_per_site_per_second": {"r²SCAN+rVV10": [4.2, 2.9, 1.2], "rev-vdW-DF2": [3.4, 1.5, 0.0], "optB88-vdW": [4.1, 2.5, 0.9], "HSE06-D3(BJ)": [4.3, 3.3, 1.7], "spread": [0.9, 1.8, 1.7]}}, "Si₃N₄": {"cell": "1.16 nm², 105 atoms before the gas, 1×1 k-points and 510 eV", "doubts": ["Some of these results are doubtful; see the notes after them."], "whole_molecule": {"held_by": "1 bond between its B and the face's N and 2 hydrogen bonds between its Cl and the face's H", "shortest_distances_Å": {"its B to the face's N": 1.46, "its Cl to the face's H": 2.21}, "its_most_stretched_bond": "B–Cl, by 12%", "bader_charge_of_the_bound_molecule_e": -0.08, "binding_energy_eV": {"r²SCAN+rVV10": -1.83, "rev-vdW-DF2": -1.74, "optB88-vdW": -1.83, "HSE06-D3(BJ)": -2.01, "ωB97M-V": -1.88, "spread": "0.27 eV (15%)"}, "vibrations": "calculated", "desorption": {"log10_prefactor_per_second_at_500_C": 17.1, "log10_rate_constant_per_second": {"r²SCAN+rVV10": [4.8, 6.4, 7.6], "rev-vdW-DF2": [5.4, 6.9, 8.1], "optB88-vdW": [4.7, 6.4, 7.6], "HSE06-D3(BJ)": [3.4, 5.2, 6.6], "ωB97M-V": [4.4, 6.0, 7.3], "spread": [2.0, 1.7, 1.5]}}}, "fastest_reaction_by_r²SCAN+rVV10_at_500_C": {"equation": "N–H* + BCl₃ → N–BCl₂* + HCl", "sort": "exchange of its Cl with the face's N–H", "lengths_at_its_top_Å": {"N–H, parting": 1.36, "B–Cl, parting": 1.86, "B–N, forming": 1.55}, "barrier_eV": {"r²SCAN+rVV10": 0.56, "rev-vdW-DF2": 0.55, "optB88-vdW": 0.58, "HSE06-D3(BJ)": 0.58, "ωB97M-V": 0.65, "spread": "0.10 eV (18%)"}, "top_eV": {"r²SCAN+rVV10": -1.27, "rev-vdW-DF2": -1.19, "optB88-vdW": -1.25, "HSE06-D3(BJ)": -1.43, "ωB97M-V": -1.24, "spread": "0.24 eV (19%)"}, "reaction_energy_with_the_by_product_in_the_gas_eV": {"r²SCAN+rVV10": -0.54, "rev-vdW-DF2": -0.52, "optB88-vdW": -0.63, "HSE06-D3(BJ)": -0.67, "ωB97M-V": -0.68, "spread": "0.16 eV (30%)"}, "the_same_with_the_product_settled_to_a_lower_form_which_the_rates_do_not_use_eV": {"r²SCAN+rVV10": -0.8, "rev-vdW-DF2": -0.78, "optB88-vdW": -0.88, "HSE06-D3(BJ)": -0.94, "ωB97M-V": -0.92, "spread": "0.16 eV (20%)"}, "desorption_barrier_of_the_by_product_eV": {"r²SCAN+rVV10": 0.89, "rev-vdW-DF2": 0.81, "optB88-vdW": 0.84, "HSE06-D3(BJ)": 0.91, "ωB97M-V": 0.77, "spread": "0.14 eV (16%)"}, "vibrations": "calculated", "log10_prefactor_per_second_at_500_C": 12.1, "notes_on_the_results": {"doubts": ["At its path's end the HCl has given its proton to another atom, so its desorption energy includes its forming again."]}}, "log10_rate_of_the_fastest_reaction_per_site_per_second": {"r²SCAN+rVV10": [4.3, 4.2, 4.2], "rev-vdW-DF2": [4.3, 4.2, 4.2], "optB88-vdW": [4.3, 4.2, 4.2], "HSE06-D3(BJ)": [4.3, 4.2, 4.2], "ωB97M-V": [4.3, 4.2, 4.2], "spread": [0.0, 0.0, 0.0]}, "notes_on_the_results": {"doubts": ["One of the face's protons moved to, or well towards, another atom under the bound molecule. The binding includes that, and no barrier to it was searched for."]}}}, "comparison": {"about": "These are calculated steps on ideal slabs, and no forecast of whether or where a film grows, even where the methods agree. A rule that we built on such steps called 22 of 50 published cases of selective deposition rightly (44%), where always saying “no selectivity” gets 25. What follows comes from the same states as the rates above. The precursor's uptake is how often an empty site gains it for at least a second. Where the bound molecule stays that long, every collision is assumed to count, less any that a calculated saddle before that state turns back. Otherwise it's the collisions times the chance of its likeliest reaction that leaves its central atom there. It has a range where a product can fall back or carry that atom off, or where the whole molecule, if it ignored its neighbours, would fill most sites but leaves within a second, as the further step that uses that state up takes a second or no time. Where r²SCAN+rVV10 has a by-product leave within that second, its calculated exit is the further step, and gives no range.", "log10_of_the_precursor's_uptake_on_bare Si_over_that_on_Si₃N₄": {"r²SCAN+rVV10": [-0.1, "-1.4 to 0.0", "-3.0 to 0.0"], "rev-vdW-DF2": [-0.8, "-2.7 to 0.0", "-4.2 to 0.0"], "optB88-vdW": [-0.2, "-1.7 to 0.0", "-3.3 to 0.0"], "HSE06-D3(BJ)": [0.0, -0.9, "-2.5 to 0.0"], "spread": [0.8, 1.8, 1.7]}, "at_500_C": "By r²SCAN+rVV10, on bare Si the precursor is taken up by reacting (BCl₃ → BCl₂* + Cl*), at about 10^3 s⁻¹, or at about 10^4 s⁻¹ if that product, which can fall back, is used up at once. On bare Si DFT didn't search for a barrier on the way to that path's start, so the rate may be too high. On Si₃N₄ the precursor is taken up by reacting (N–H* + BCl₃ → N–BCl₂* + HCl), at about 10^4 s⁻¹. Its calculated uptake is left undecided between the two by r²SCAN+rVV10, rev-vdW-DF2 and optB88-vdW, but within tenfold on the two by HSE06-D3(BJ). It's over 1 s⁻¹ on both by all 4 methods."}, "run_times": {"about": "Measured hours of all the calculations that this pair draws on, most of which other records share. A card is a GPU.", "programs": ["dft", "dft", "PET-MAD-S 1.6.0", "simple-dftd3 1.7"], "r²SCAN+rVV10": {"core_hours": 49.4}, "rev-vdW-DF2": {"core_hours": 3.61}, "optB88-vdW": {"core_hours": 3.94}, "HSE06-D3(BJ)": {"core_hours": 16.64}, "ωB97M-V": {"core_hours": 14.34, "card_hours": 0.01}, "searches, and other runs": {"core_hours": 55.63, "card_hours": 0.05}}}